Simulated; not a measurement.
{"material": "amorphous MgAl₂O₄", "defect": "interstitial Cu", "method": "These results are calculated by density functional theory, in the hybrid HSE06 unless a key names another functional. The film is modelled by 6 periodic cells, with no surface, which were chosen from 8 for a low energy and a wide gap. First the learned potential PET-MAD-S 1.6 quenched them from the melt at about 60 K/ps, with springs to keep hot anions from pairing. r²SCAN then aged each by keeping whichever of over 100 local disturbances lowered it, and r²SCAN+rVV10 relaxed it to zero stress. Plain r²SCAN then relaxed its atoms once more. Each site is a random hollow of a cell. The film only relaxes about the defect, and isn't melted or annealed with it, so an impurity that was there during growth may be bonded otherwise. The search can move the defect by a bond or more, and to another place at each charge. Our plane-wave PAW DFT code relaxed each charge at fixed volume and spin, first in r²SCAN (500 eV) from distorted starts and from the neighbouring charges' structures, and then in HSE06 (450 eV) from the best of those, at the k-point (¼, ¼, ¼), with Γ too for the band edges. Spin–orbit coupling and zero-point motion are left out. Charged cells have Kumagai and Oba's correction, and vertical levels that of Gake et al., both in our own code, with the film's dielectric constants from perturbation theory in r²SCAN, at Γ in one to three of its cells.", "known_error": "In our tests, mostly on vacancies, H and main-group guests in oxides and nitrides, a site's thermodynamic level in HSE06 moved by 0.05 eV in VASP at the same structures (root mean square), by 0.2 in a cell four times as large, and by 0.2 with 60% more starts, which moved a mean of six sites by 0.1. Most hardly moved, and a few by 1 eV or more. Those starts moved HSE06's vertical levels by 0.4 eV, and formation energies in both HSE06 and r²SCAN by 0.2, apart from two sites in Si₃N₄. Where we compared them, HSE06's gaps of such cells lay from about 1.5 eV under measured ones (SiO₂ and AlN) to about 1 over (Nb₂O₅), so whether a level near an edge is in a real film's gap isn't settled.", "check_against_measurements": "In HSE06, eleven vertical levels in amorphous oxides were 0.9 eV from measured absorption, photoemission and detrapping energies (root mean square), which misses our bar of 0.6, though an absorption also has the attraction that these leave out. The error in a change was 1.2 eV, against 2.1 for predicting none. HSE06's thermodynamic levels in two silicate glasses failed against redox potentials in melts: under 80% of pairs were in order, and changes were worse than predicting none. A melt compensates each charge and these cells don't, and the errors follow the defect's charge, by about 1 eV for each unit.", "definitions": "A level is the Fermi level at which two relaxed charges are equal in energy, whatever barrier lies between them. A vertical level keeps the atoms of its first charge, and has no attraction between electron and hole. Each method's edges are its own highest filled and lowest empty levels of the same cell with nothing added. They can be tail states, and they and the film's own traps can lie on the miscoordinated atoms that a fast quench leaves. U is the level at which a charge gains an electron less that at which it loses one. It is given only at sites where every carrier is on or beside the defect, and the spin on the Cu changes in both steps with no bond between anions made or broken, so its mean needn't be the difference of the mean levels. A carrier counts as spread if under about half of it lies in a sphere of 15 atoms' volume. So small a cell can't hold a shallow, hydrogen-like state. A state with no unpaired electron is spin-restricted. Each method has its own state of each charge, which is the lowest that it found, except that one with a spread carrier has to be 0.7 eV lower to count, and one with a carrier trapped elsewhere 0.5 eV. Charges that weren't tried can be lower, as the film itself can trap further carriers. A bond is any contact within 0.45 Å of the covalent radii's sum that no third atom bridges at over 80°. Formation energies have the Fermi level at the method's own valence edge, and exchange atoms with fcc Cu. They leave out what the glass itself gained, where undoing the defect shows a gain. If the Cu held all the change, its formal valence would be the charge. An atom's spin or share is that in its Voronoi cell.", "charges_tried": ["+3", "+2", "+1", "0", "−1"], "site": "3 of 6", "place_angstrom": [6.74, 5.47, 5.83], "the_host_cells_atoms_by_number_of_bonds_in_r2scan": {"Al": {"4": 21, "5": 7, "6": 2}, "Mg": {"4": 1, "5": 12, "6": 2}, "O": {"2": 1, "3": 33, "4": 24, "5": 2}}, "structure_before_relaxing_made_from_the_r2scan_host": {"lattice_angstrom": [[10.257, -0.256, -0.118], [-0.259, 10.876, 0.151], [-0.118, 0.155, 10.275]], "positions_angstrom": {"Al1": [0.08, 9.85, 8.34], "Al2": [6.68, 8.64, 2.42], "Al3": [3.93, 1.21, 4.32], "Al4": [9.48, 2.02, 6.4], "Al5": [6.28, 7.71, 5.24], "Al6": [9.36, 8.42, 5.81], "Al7": [4.27, 3.64, 5.58], "Al8": [3.64, 8.59, 7.14], "Al9": [1.14, 7.04, 7.9], "Al10": [1.78, 1.08, 2.44], "Al11": [5.8, 4.53, 0.41], "Al12": [5.27, 0.43, 6.73], "Al13": [1.16, 3.9, 8.46], "Al14": [3.77, 10.62, 1.13], "Al15": [3.07, 3.81, 2.87], "Al16": [6.64, 5.72, 3.09], "Al17": [9.56, 0.28, 4.12], "Al18": [2.87, 5.58, 10.23], "Al19": [6.79, 10.56, 4.98], "Al20": [8.69, 4.76, 9.25], "Al21": [5.14, 2.03, 1.68], "Al22": [5.71, 8.4, 9.66], "Al23": [9.44, 7.4, 2.66], "Al24": [7.99, 2.78, 1.18], "Al25": [7.28, 2.84, 4.12], "Al26": [9.57, 4.56, 3.01], "Al27": [2.18, 1.19, 9.65], "Al28": [8.18, 6.97, 7.84], "Al29": [7.14, -0.04, 0.46], "Al30": [7.73, 10.25, 8.13], "Mg31": [1.93, 0.37, 6.34], "Mg32": [3.72, 7.47, 2.18], "Mg33": [9.62, 1.3, 9.29], "Mg34": [0.47, 7.15, 0.47], "Mg35": [3.81, 6.49, 5.07], "Mg36": [9.17, 4.87, 5.99], "Mg37": [2.66, 8.81, 10.04], "Mg38": [5.04, 6.29, 7.92], "Mg39": [1.63, 9.12, 3.28], "Mg40": [6.68, 3.42, 6.85], "Mg41": [9.62, 10.1, 1.17], "Mg42": [0.87, 3.24, 1.13], "Mg43": [4.36, 3.18, 8.61], "Mg44": [1.13, 6.76, 5.01], "Mg45": [1.37, 3.26, 5.03], "O46": [3.25, 1.27, 1.29], "O47": [4.48, 5.37, 9.58], "O48": [2.63, 7.43, 3.85], "O49": [1.04, 8.44, 9.01], "O50": [4.62, 4.54, 7.04], "O51": [3.19, 4.61, 4.5], "O52": [8.31, 3.09, 5.68], "O53": [8.67, 1.04, 7.57], "O54": [1.17, 0.63, 8.26], "O55": [7.57, 4.23, 0.18], "O56": [0.3, 1.49, 5.36], "O57": [2.46, 2.87, 9.02], "O58": [6.73, 2.59, 2.36], "O59": [9.47, 3.14, 2.0], "O60": [7.78, 7.21, 5.97], "O61": [6.44, 10.02, 9.43], "O62": [7.67, 7.18, 2.67], "O63": [0.44, 3.57, 6.93], "O64": [4.27, 2.52, 3.14], "O65": [5.5, 8.2, 1.16], "O66": [8.5, 9.8, 5.03], "O67": [2.54, 6.92, 0.66], "O68": [5.88, 3.38, 5.03], "O69": [8.71, 8.76, 7.62], "O70": [2.98, 9.26, 1.77], "O71": [1.73, 5.55, 8.79], "O72": [5.24, 2.89, 0.17], "O73": [3.17, 2.18, 5.63], "O74": [6.64, 7.19, 8.77], "O75": [5.64, 0.32, 1.32], "O76": [7.9, 4.92, 7.66], "O77": [9.32, 6.39, 9.23], "O78": [0.14, 8.65, 1.71], "O79": [5.43, 0.59, 4.91], "O80": [5.48, 1.95, 7.55], "O81": [5.45, 5.27, 1.91], "O82": [2.43, 11.02, 3.89], "O83": [-0.14, 8.08, 4.34], "O84": [3.36, -0.14, 9.6], "O85": [0.92, 1.26, 0.61], "O86": [2.45, 7.29, 6.71], "O87": [10.0, 3.5, 9.45], "O88": [0.29, 0.18, 2.87], "O89": [7.74, 9.83, 1.75], "O90": [5.58, 6.46, 4.23], "O91": [3.52, 10.31, 6.87], "O92": [0.55, 9.61, 6.58], "O93": [10.09, 6.56, 6.64], "O94": [2.58, 4.32, 1.26], "O95": [8.13, 1.36, 0.19], "O96": [7.96, 1.1, 4.1], "O97": [-0.27, 6.12, 2.09], "O98": [4.14, 8.21, 8.82], "O99": [6.49, 10.28, 6.78], "O100": [9.13, 10.2, 9.5], "O101": [7.89, 4.6, 3.61], "O102": [4.93, 7.65, 6.36], "O103": [0.27, 4.95, 4.59], "O104": [1.63, 2.76, 3.06], "O105": [6.18, 9.08, 4.08], "Cu106": [6.74, 5.47, 5.83]}}, "gap_in_hse06_ev": 5.14, "gap_in_r2scan_ev": 4.09, "levels": [{"charges": "+3/+2", "above_valence_edge_in_hse06_ev": -0.37, "below_conduction_edge_in_hse06_ev": 5.5, "above_valence_edge_in_r2scan_ev": -0.8, "notes_on_hse06": ["Here it lies below the valence edge, so charge +3 is at best metastable."]}, {"charges": "+2/+1", "above_valence_edge_in_hse06_ev": 1.88, "below_conduction_edge_in_hse06_ev": 3.26, "above_valence_edge_in_r2scan_ev": 1.11}, {"charges": "+1/0", "above_valence_edge_in_hse06_ev": 4.92, "below_conduction_edge_in_hse06_ev": 0.21, "above_valence_edge_in_r2scan_ev": 3.96}, {"charges": "0/−1", "above_valence_edge_in_hse06_ev": 4.12, "below_conduction_edge_in_hse06_ev": 1.02, "above_valence_edge_in_r2scan_ev": 3.25}, {"charges": "+1/−1", "above_valence_edge_in_hse06_ev": 4.52, "below_conduction_edge_in_hse06_ev": 0.62, "above_valence_edge_in_r2scan_ev": 3.6}], "vertical_levels": [{"from_charge": "+3", "to_charge": "+2", "above_valence_edge_in_hse06_ev": 0.85, "below_conduction_edge_in_hse06_ev": 4.29}, {"from_charge": "+2", "to_charge": "+1", "above_valence_edge_in_hse06_ev": 3.49, "below_conduction_edge_in_hse06_ev": 1.65}, {"from_charge": "+1", "to_charge": "+2", "above_valence_edge_in_hse06_ev": 0.21, "below_conduction_edge_in_hse06_ev": 4.92}, {"from_charge": "0", "to_charge": "+1", "above_valence_edge_in_hse06_ev": 3.16, "below_conduction_edge_in_hse06_ev": 1.98}, {"from_charge": "0", "to_charge": "−1", "above_valence_edge_in_hse06_ev": 5.68, "below_conduction_edge_in_hse06_ev": -0.54, "notes_on_hse06": ["Here it lies within the conduction band."]}, {"from_charge": "−1", "to_charge": "0", "above_valence_edge_in_hse06_ev": 2.27, "below_conduction_edge_in_hse06_ev": 2.86}], "u_by_charge_in_hse06_ev": {"+2": 2.24, "+1": 3.05, "0": -0.8}, "states_in_hse06": [{"charge": "+3", "unpaired_electrons": 2, "carriers": "on or beside the defect", "formation_energy_in_r2scan_ev": -0.36, "correction_included_in_hse06_ev": 2.36, "bonds_of_the_added_Cu": "O at 1.93, O at 1.94, O at 2.01, O at 2.02, O at 2.06 Å", "atoms_with_most_spin": [{"atom": "Cu106", "spin": 0.89}, {"atom": "O50", "spin": 0.53, "from_the_added_atom_angstrom": 2.0, "bonds": "Al at 1.96, Cu at 2.02, Mg at 2.10, Mg at 2.27 Å"}, {"atom": "O68", "spin": 0.16, "from_the_added_atom_angstrom": 1.9, "bonds": "Al at 1.79, Al at 1.86, Cu at 1.94, Mg at 2.12 Å"}, {"atom": "O90", "spin": 0.14, "from_the_added_atom_angstrom": 2.0, "bonds": "Al at 1.78, Al at 1.81, Cu at 2.01, Mg at 2.09 Å"}], "other_minima": [{"uncorrected_energy_over_this_in_hse06_ev": 0.41, "unpaired_electrons": 0}], "unpaired_electrons_tried_in_either_method": [0, 2], "starts": {"HSE06": 2, "r²SCAN": 18}, "largest_force_ev_per_angstrom": 0.042, "relaxed_positions_of_atoms_that_moved_over_0.15_angstrom": {"Al3": [3.82, 1.14, 4.11], "Al4": [9.7, 1.92, 6.43], "Al6": [9.57, 8.42, 5.78], "Al7": [4.38, 3.53, 5.26], "Al10": [1.72, 1.0, 2.56], "Al12": [5.14, 0.44, 6.63], "Al14": [3.84, 10.62, 1.29], "Al20": [8.61, 4.66, 9.17], "Al21": [5.26, 2.03, 1.92], "Al25": [7.49, 2.81, 4.15], "Al27": [2.11, 1.19, 9.47], "Al28": [8.1, 7.17, 8.01], "Mg31": [1.97, 0.28, 6.07], "Mg36": [9.45, 4.72, 6.05], "Mg38": [4.95, 6.45, 8.02], "Mg40": [7.13, 2.61, 7.04], "Mg43": [4.44, 2.97, 8.84], "O46": [3.56, 1.09, 2.14], "O47": [4.47, 5.23, 9.48], "O48": [2.78, 7.38, 3.87], "O50": [4.73, 4.89, 6.63], "O52": [8.6, 2.98, 5.57], "O53": [8.57, 1.2, 7.57], "O54": [1.06, 0.71, 8.16], "O58": [6.86, 2.62, 2.46], "O60": [7.47, 6.86, 6.3], "O64": [4.47, 2.84, 3.39], "O68": [6.17, 3.4, 5.31], "O72": [5.18, 2.89, 0.42], "O74": [6.58, 7.24, 8.9], "O76": [7.8, 4.48, 7.57], "O77": [9.22, 6.3, 9.11], "O81": [5.51, 5.44, 1.9], "O82": [2.18, 10.9, 4.18], "O84": [3.35, 0.04, 9.79], "O85": [1.17, 1.25, 0.65], "O88": [0.16, 0.23, 2.79], "O90": [5.82, 6.19, 4.5], "Cu106": [6.64, 5.15, 6.01]}}, {"charge": "+2", "unpaired_electrons": 1, "carriers": "on or beside the defect", "lowest_of_the_charges_tried_at_fermi_levels": "below 1.88 eV", "formation_energy_in_r2scan_ev": -1.16, "correction_included_in_hse06_ev": 1.25, "bonds_of_the_added_Cu": "O at 1.94, O at 1.99, O at 2.04, O at 2.07, O at 2.43 Å", "atoms_with_most_spin": [{"atom": "Cu106", "spin": 0.72}], "unpaired_electrons_tried_in_either_method": [1], "starts": {"HSE06": 3, "r²SCAN": 12}, "largest_force_ev_per_angstrom": 0.032, "relaxed_positions_of_atoms_that_moved_over_0.15_angstrom": {"Al4": [9.67, 1.93, 6.4], "Al6": [9.57, 8.45, 5.79], "Al20": [8.61, 4.67, 9.16], "Al28": [8.09, 7.17, 7.98], "Mg36": [9.42, 4.72, 6.04], "Mg38": [4.89, 6.38, 8.0], "Mg40": [7.11, 2.64, 7.01], "O50": [4.52, 4.7, 6.96], "O52": [8.55, 2.97, 5.54], "O53": [8.56, 1.19, 7.55], "O54": [1.09, 0.73, 8.18], "O60": [7.49, 6.91, 6.27], "O68": [6.09, 3.4, 5.27], "O76": [7.84, 4.48, 7.57], "O77": [9.22, 6.31, 9.09], "O90": [5.78, 6.2, 4.5], "Cu106": [6.69, 5.15, 5.99]}}, {"charge": "+1", "unpaired_electrons": 0, "carriers": "on or beside the defect", "lowest_of_the_charges_tried_at_fermi_levels": "above 1.88 eV and below 4.52 eV", "formation_energy_in_r2scan_ev": -0.05, "correction_included_in_hse06_ev": 0.39, "bonds_of_the_added_Cu": "O at 2.10, O at 2.15, O at 2.21, O at 2.31, O at 2.39, Mg at 2.74 Å", "unpaired_electrons_tried_in_either_method": [0, 2], "starts": {"HSE06": 2, "r²SCAN": 14}, "largest_force_ev_per_angstrom": 0.018, "relaxed_positions_of_atoms_that_moved_over_0.15_angstrom": {"Al4": [9.66, 1.95, 6.41], "Al28": [8.15, 7.16, 7.91], "Mg36": [9.34, 4.74, 6.05], "Mg40": [7.09, 2.72, 7.0], "O50": [4.49, 4.65, 6.99], "O52": [8.53, 2.98, 5.55], "O53": [8.56, 1.22, 7.58], "O54": [1.11, 0.7, 8.13], "O68": [6.04, 3.28, 5.23], "O76": [7.92, 4.54, 7.62], "O90": [5.73, 6.3, 4.44], "Cu106": [6.57, 5.15, 6.13]}}, {"charge": "0", "unpaired_electrons": 1, "carriers": "on or beside the defect", "formation_energy_in_r2scan_ev": 3.9, "bonds_of_the_added_Cu": "O at 2.10, O at 2.22, O at 2.42, Mg at 2.54, Al at 2.85 Å", "atoms_with_most_spin": [{"atom": "Cu106", "spin": 0.32}, {"atom": "O76", "spin": 0.11, "from_the_added_atom_angstrom": 2.1, "bonds": "Al at 1.72, Mg at 1.99, Cu at 2.10, Mg at 2.11 Å"}], "unpaired_electrons_tried_in_either_method": [1], "starts": {"HSE06": 2, "r²SCAN": 17}, "largest_force_ev_per_angstrom": 0.052, "relaxed_positions_of_atoms_that_moved_over_0.15_angstrom": {"Al4": [9.68, 1.96, 6.4], "Al28": [8.06, 7.14, 7.84], "Mg36": [9.34, 4.69, 6.08], "Mg40": [7.11, 2.57, 6.99], "O50": [4.33, 4.61, 7.02], "O52": [8.56, 2.93, 5.48], "O60": [7.78, 7.39, 5.95], "O68": [6.05, 3.32, 5.26], "O74": [6.6, 7.32, 8.84], "O76": [8.12, 4.13, 7.7], "O77": [9.2, 6.32, 9.09], "O80": [5.42, 1.82, 7.61], "Cu106": [6.66, 5.06, 6.5]}}, {"charge": "−1", "unpaired_electrons": 0, "carriers": "on or beside the defect", "lowest_of_the_charges_tried_at_fermi_levels": "above 4.52 eV", "formation_energy_in_r2scan_ev": 7.15, "correction_included_in_hse06_ev": -0.02, "bonds_of_the_added_Cu": "O at 2.04, Al at 2.37, Al at 2.43, Mg at 2.91, Mg at 2.94, Mg at 3.02 Å", "other_minima": [{"uncorrected_energy_over_this_in_hse06_ev": 0.31, "unpaired_electrons": 0}], "unpaired_electrons_tried_in_either_method": [0], "starts": {"HSE06": 2, "r²SCAN": 20}, "largest_force_ev_per_angstrom": 0.031, "relaxed_positions_of_atoms_that_moved_over_0.15_angstrom": {"Al2": [6.45, 8.45, 2.44], "Al4": [9.64, 2.02, 6.42], "Al5": [6.28, 7.58, 5.13], "Al8": [3.58, 8.54, 7.01], "Al15": [3.3, 3.85, 2.79], "Al16": [6.41, 5.74, 3.18], "Al28": [8.21, 7.14, 7.84], "Mg32": [3.62, 7.58, 2.2], "Mg35": [3.84, 6.54, 4.78], "Mg36": [9.27, 4.76, 6.11], "Mg39": [1.49, 9.14, 3.23], "Mg40": [7.04, 2.8, 7.02], "O47": [4.57, 5.48, 9.67], "O48": [2.43, 7.46, 3.81], "O50": [4.43, 4.47, 7.14], "O52": [8.47, 3.01, 5.57], "O53": [8.61, 1.26, 7.62], "O60": [7.8, 7.43, 6.04], "O62": [7.58, 7.06, 2.6], "O65": [5.37, 8.29, 0.97], "O66": [8.61, 9.97, 5.16], "O68": [5.98, 3.18, 5.26], "O70": [2.84, 9.32, 1.74], "O76": [7.91, 4.56, 7.68], "O80": [5.46, 1.79, 7.63], "O81": [5.26, 4.88, 2.1], "O89": [7.64, 9.64, 1.75], "O90": [5.2, 7.17, 3.36], "O101": [7.8, 4.52, 3.5], "O102": [4.84, 7.65, 6.16], "O105": [6.39, 9.09, 4.14], "Cu106": [6.34, 5.18, 5.49]}}]}